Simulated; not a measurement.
{"conductor": "TaC (rock salt)", "space_group": "Fm-3m (225)", "shape": "a free-standing wire along [111]", "atoms_in_the_bare_cut's_repeat": "Ta5C5", "nominal_diameter_nm_at_r²SCAN's_lattice": 0.43, "series": ["The wires of TaC (rock salt) along [111]"], "about": "The ballistic conductance counts the channels that are open along the current, with the atoms at rest. It's the most that this perfect periodic structure could pass, with ideal contacts, and isn't a resistivity: a real line conducts far less once it's longer than a mean free path, and roughness can scatter its surface's states most.", "method": "Plane-wave PAW DFT in VASP, in r²SCAN, PBEsol, RPBE and PBEsol+SOC, at 450 eV, with the datasets C and Ta_pv, about 11 Å of vacuum and no dipole correction. The structure is r²SCAN's, and in PBEsol and RPBE it's scaled evenly to that method's own bulk volume, without being relaxed again. PBEsol+SOC adds spin–orbit coupling to PBEsol's converged potential, without further self-consistency. The self-consistent run, which gives the work function, has a Gaussian smearing of 0.06 eV, and k-points that span 60 Å or more. In its fixed potential we took the bands and their slopes at 36 k-points in r²SCAN, on a mesh that is 10 times as fine near the Fermi level. Our own script then continued each level linearly across its cell of that mesh, found the chemical potential at 300 K, and averaged the number of open channels over the electrons' energies. The bulk's values are calculated likewise, along the same direction. The nominal diameter and cross-section are those of a cylinder that holds the conductor's atoms at the bulk's mean volume for an atom. The excess energy is at 0 K, over as much of the bulk crystal as its atoms make. 1 fΩ m² is 10⁻¹⁵ Ω m², and one quantum is 77.5 µS.", "structure_found_by": "Of the round cuts of about this diameter through the crystal, we took the one that breaks the fewest bonds for its girth and keeps near the formula, by a count of bonds and not by DFT. It keeps r²SCAN's bulk lattice along its axis, in the shortest repeat. PBEsol relaxed all its atoms, both as cut and from a shaken start with no symmetry. The shaken one ended no lower, to within 5 meV, so r²SCAN then relaxed the other. Longer repeats and other packings weren't searched, so it needn't be the lowest form, and a real wire might reconstruct or break up. r²SCAN's relaxation has 0.1 eV of smearing, and k-points that span 80 Å or more. With those it also tried a start with parallel moments and one with mixed signs. No moment of 0.1 μB stayed that lowers the cell by 3 meV. r²SCAN's final run at that structure had no spin and a conductance along [111] of 0.552 per fΩ m². Another start ended 15 meV lower, with a largest moment of 0.07 μB and a conductance along [111] of 0.538 per fΩ m². On k-points that span 150 Å, a new start gained 16.8 meV at best. We then relaxed it once more, from that other start, with those k-points and the final run's smearing, and with each stage taking the last one's density. It then lay 20 meV below the first of those two states. The results are all at this last structure, where the other methods have no spin, unless a start from r²SCAN's moments, scaled up, ended over 3 meV lower, and a gain of under 30 meV held on denser k-points (PBEsol+SOC had no such start). Another magnetic order may be lower still.", "tests": "Our sums gave free electrons' exact conductance within 1% in one, two and three dimensions, but they can miscount at a node or a small gap, usually upwards, unless the mesh there is very fine. Several metals' bulk conductances are within about 1% of those that a second code, our DFT code, gave by another method, and CoSi's and CuAl2's within 3%. A finer mesh moved most tested bulks' by at most about 1%. In six wires, of Cu, Ru, Mo, NiAl, CoSi and NbAs, a cutoff of 600 eV, 5 Å more vacuum or denser k-points in the self-consistent run moved r²SCAN's conductance by at most 1.3%, its excess energy by 0.2% and its work function by 0.09 eV (2%). Two other settings matter more. ", "lab_check": "The conductance hasn't been checked against measurements. The work functions missed our check, on 24 clean faces of ten elements, in films of 1.5 nm or more, against Derry, Kern and Worth's recommended values (as arXiv:1902.07811 quotes them). On average r²SCAN's were 0.28 eV (5.9%) off, PBEsol's 0.20 eV (4.2%) and RPBE's 0.41 eV (8.7%), mostly too low, where our mark was 5%. Their changes between faces were 38 to 43% off, against a mark of 35%, though about 89% had the right sign.", "doubts": ["Some of these results are doubtful; see the notes after them."], "results": {"r²SCAN": {"ballistic_conductance_along": {"[111]": {"in_quanta_of_2e2_over_h": 1.0, "per_area_of_the_cross_section_per_fOhm_m2": 0.538, "the_bulk's_per_fOhm_m2": 1.14, "over_the_bulk's": 0.473, "quanta_with_the_chemical_potential_shifted_by_eV": {"-0.2": 0.995, "-0.1": 0.993, "+0.1": 0.997, "+0.2": 0.977}, "percent_in_the_up_spin": 50, "conductivity_over_the_bulk's_if_all_states_had_one_lifetime": 0.297}}, "density_of_states_at_the_chemical_potential_per_eV_and_atom_of_the_conductor": 0.188, "the_bulk's_density_of_states": 0.3, "work_function_eV": 4.12, "excess_energy_eV_per_atom": 2.319, "excess_energy_per_nominal_surface_J_m2": 3.57, "moments_in_the_atoms'_spheres_muB": {"least": -0.08, "most": 0.08, "sum": 0.0}}, "PBEsol": {"lengths_scaled_by": 0.9945, "ballistic_conductance_along": {"[111]": {"in_quanta_of_2e2_over_h": 1.06, "per_area_of_the_cross_section_per_fOhm_m2": 0.576, "the_bulk's_per_fOhm_m2": 1.15, "over_the_bulk's": 0.503, "quanta_with_the_chemical_potential_shifted_by_eV": {"-0.2": 1.98, "-0.1": 1.75, "+0.1": 1.0, "+0.2": 0.999}, "conductivity_over_the_bulk's_if_all_states_had_one_lifetime": 0.357}}, "density_of_states_at_the_chemical_potential_per_eV_and_atom_of_the_conductor": 0.312, "the_bulk's_density_of_states": 0.309, "work_function_eV": 4.2, "excess_energy_eV_per_atom": 2.454, "excess_energy_per_nominal_surface_J_m2": 3.82}, "RPBE": {"lengths_scaled_by": 1.0068, "ballistic_conductance_along": {"[111]": {"in_quanta_of_2e2_over_h": 1.01, "per_area_of_the_cross_section_per_fOhm_m2": 0.535, "the_bulk's_per_fOhm_m2": 1.12, "over_the_bulk's": 0.478, "quanta_with_the_chemical_potential_shifted_by_eV": {"-0.2": 1.91, "-0.1": 1.29, "+0.1": 1.0, "+0.2": 0.999}, "percent_in_the_up_spin": 50, "conductivity_over_the_bulk's_if_all_states_had_one_lifetime": 0.314}}, "density_of_states_at_the_chemical_potential_per_eV_and_atom_of_the_conductor": 0.21, "the_bulk's_density_of_states": 0.321, "work_function_eV": 4.06, "excess_energy_eV_per_atom": 2.048, "excess_energy_per_nominal_surface_J_m2": 3.11, "moments_in_the_atoms'_spheres_muB": {"least": -0.05, "most": 0.05, "sum": 0.0}, "another_state_of_the_spins": {"from": "a run with no spin, so the values above are from larger starting moments", "the_cell's_energy_over_the_state_above_eV": 0.003, "moments_muB": "none", "check": "With k-points that span 150 Å, starting from larger moments lowered the cell by 4.47 meV at best, perhaps in another state. That is over 3 meV, so the lower state is taken.", "conductance_per_area_per_fOhm_m2": {"[111]": 0.565}}}, "PBEsol+SOC": {"lengths_scaled_by": 0.9945, "ballistic_conductance_along": {"[111]": {"in_quanta_of_2e2_over_h": 1.09, "per_area_of_the_cross_section_per_fOhm_m2": 0.591, "the_bulk's_per_fOhm_m2": 1.14, "over_the_bulk's": 0.517, "quanta_with_the_chemical_potential_shifted_by_eV": {"-0.2": 1.99, "-0.1": 1.82, "+0.1": 1.0, "+0.2": 0.999}, "conductivity_over_the_bulk's_if_all_states_had_one_lifetime": 0.34}}, "density_of_states_at_the_chemical_potential_per_eV_and_atom_of_the_conductor": 0.33, "the_bulk's_density_of_states": 0.312}}, "agreement_on_the_conductance_per_area": {"[111]": {"range_across_methods_as_percent_of_their_mean": 10, "it_is": "below the bulk's in every method"}}, "inside_the_wire": {"about": "In r²SCAN. The shares of the conductance along [111] weigh each state by its projections on the atoms' spheres, which favour d orbitals.", "a_bond_joins_atoms_of_the_ideal_cut_within_A": 2.68, "percent_of_the_bulk's_bonds_lost": 53, "mean_change_in_a_bond's_length_percent": -8.0, "widest_distance_across_between_nuclei_A": 3.1, "percent_of_atoms_that_lost_a_bond": 100, "percent_of_the_conductance_on_those": 100}, "structure_in_r²SCAN": {"repeat_A": [[7.7372, 0.0, 0.0]], "currents'_directions": {"[111]": [1.0, 0.0, 0.0]}, "atoms_A": [["Ta", 0.0, 4.433, 6.86], ["C", 3.868, 2.752, 5.89], ["Ta", 2.453, 4.318, 5.29], ["C", 5.649, 4.833, 6.73], ["C", 2.088, 4.52, 7.273], ["Ta", 5.285, 3.014, 7.546], ["Ta", 5.378, 3.925, 5.044], ["C", 0.466, 4.197, 4.943], ["Ta", 2.358, 2.606, 7.329], ["C", 7.272, 2.654, 7.613]]}, "notes_on_the_results": {"doubts": ["An atom moved by 1.4 Å from the ideal cut, so this has partly rebuilt itself, and may no longer have the named faces or the crystal's packing.", "It has moments in r²SCAN, unlike the bulk in these runs. r²SCAN tends to overestimate a metal's moments, so they may be too large or spurious.", "Only r²SCAN's and RPBE's values are of a state with spin, as the other methods' final runs have none, which is part of their spread.", "In r²SCAN two starts ended in different states of the spins, and this is the lowest that we found.", "In r²SCAN a start from larger moments didn't settle or gave no result.", "In PBEsol and PBEsol+SOC the conductance changes by over half within 0.1 eV of the chemical potential, so a small error in the levels would move it much.", "In RPBE two starts ended in different states of the spins. "]}, "run_times": ["r²SCAN relaxation of a bulk crystal, in VASP, 2 runs (2 atoms): 13 to 32 s each on 16 vCPUs (AMD EPYC, Intel Xeon).", "r²SCAN bands of a bulk crystal, in VASP (2 atoms): 261 s on 16 vCPUs (Intel Xeon).", "PBEsol relaxation of a bulk crystal, in VASP, 2 runs (2 atoms): 7 to 17 s each on 16 vCPUs (AMD EPYC, Intel Xeon).", "PBEsol bands of a bulk crystal, in VASP (2 atoms): 81 s on 16 vCPUs (Intel Xeon).", "RPBE relaxation of a bulk crystal, in VASP, 2 runs (2 atoms): 14 to 15 s each on 16 vCPUs (AMD EPYC, Intel Xeon).", "RPBE bands of a bulk crystal, in VASP (2 atoms): 110 s on 16 vCPUs (Intel Xeon).", "PBEsol bands with spin–orbit coupling of a bulk crystal, in VASP (2 atoms): 362 s on 16 vCPUs (Intel Xeon).", "PBEsol relaxation of a wire, in VASP, which ended unfinished, 3 runs (10 atoms): 221 to 688 s each on 32 vCPUs (AMD EPYC).", "PBEsol relaxation of a wire, in VASP, 2 runs (10 atoms): 30 to 200 s each on 32 vCPUs (AMD EPYC, Intel Xeon).", "r²SCAN relaxation of a wire, in VASP (10 atoms): 158 s on 32 vCPUs (AMD EPYC).", "r²SCAN single point of a wire, in VASP, 8 runs (10 atoms): 50 to 2,185 s each on 32 vCPUs (AMD EPYC, Intel Xeon).", "r²SCAN bands of a wire, in VASP, 2 runs (10 atoms): 275 to 832 s each on 32 vCPUs (AMD EPYC, Intel Xeon).", "r²SCAN single point of a bulk crystal, in VASP (2 atoms): 69 s on 16 vCPUs (AMD EPYC).", "PBEsol bands of a wire, in VASP, 2 runs (10 atoms): 149 to 171 s each on 32 vCPUs (AMD EPYC, Intel Xeon).", "PBEsol single point of a bulk crystal, in VASP (2 atoms): 57 s on 16 vCPUs (Intel Xeon).", "RPBE bands of a wire, in VASP, 3 runs (10 atoms): 165 to 290 s each on 32 vCPUs (AMD EPYC, Intel Xeon).", "RPBE single point of a bulk crystal, in VASP (2 atoms): 20 s on 16 vCPUs (AMD EPYC).", "PBEsol bands with spin–orbit coupling of a wire, in VASP, 2 runs (10 atoms): 586 to 701 s each on 32 vCPUs (AMD EPYC, Intel Xeon).", "r²SCAN relaxation and then bands of a wire, in VASP (10 atoms): 1,194 s on 32 vCPUs (AMD EPYC).", "PBEsol single point of a wire, in VASP (10 atoms): 44 s on 32 vCPUs (Intel Xeon).", "RPBE single point of a wire, in VASP, 4 runs (10 atoms): 46 to 111 s each on 32 vCPUs (AMD EPYC, Intel Xeon)."]}